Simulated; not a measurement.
{"formula": "MnV2S4", "space_group": "C2/m", "property": "magnetocrystalline anisotropy and orbital moments", "method": {"name": "r²SCAN with spin–orbit coupling, in the projected form, by second variation, without the spins' canting", "program": "dft", "known_error": "Our tests hardly cover such a crystal, and so don't give its error. r²SCAN has no unique form for spins that can tilt. On 60 random magnets with small cells, in the DFT code but with older PAW data and coarser k-meshes, the spin–orbit part in its multicollinear form, which we trust less, differed from the projected form's by a median of 21%, and had the other sign for 6."}, "notes": ["These values belong to the calculated collinear order, which may well not be the real one, and another order would have others.", "In the calculated order, spins are opposed in all of the Mn–V pairs at 3.03 Å and in none of the V–V pairs at 3.09 Å. The real crystal's pattern can be another.", "The anisotropy is for 0 K, and includes the dipolar energy. We haven't tested the orbital moments against measurements.", "An element's sites are numbered as they come in the structure.", "The remaining notes are on the crystal's structure and ground state.", "r²SCAN can choose the wrong magnetic order, or give one to a crystal that really has none."], "caution": "Some of these results are doubtful; see the notes after them.", "structure": {"cell": {"a": 12.889, "b": 3.509, "c": 5.915, "beta": 114.91}, "sites": [["Mn", "2a", 0, 0, 0], ["V", "4i", 0.2572, 0, 0.2925], ["S", "4i", 0.1232, 0, 0.4636], ["S", "4i", 0.3583, 0, 0.0146]], "relaxed_in": "r²SCAN", "starting_structure": "a calculated one from the Alexandria database"}, "values": {"anisotropy_constant_MJ_per_m3": 0.012, "anisotropy_energy_meV_per_magnetic_atom": 0.0029, "easy_axis": "[−0.06 0 1]", "hard_axis": "[0.87 0 1]", "direction_is_clear_of_the_known_error": false, "spin_magnetisation_T": 0.1, "orbital_moments_μB": {"spins along [−0.06 0 1]": {"Mn": 0.007, "V": -0.023}, "spins along b": {"Mn": 0.007, "V": -0.018}}}, "ground_state": {"method": "r²SCAN", "program": "dft", "energy_above_hull_meV_per_atom": 1, "magnetic_order": "ferrimagnetic"}, "notes_on_the_results": {"notes": ["These values may be far off, even in sign, since it is an insulator whose V has 1 of one spin's d orbitals, and none of the other's, over 80% full.", "Spin–orbit coupling is added to the collinear state by second variation. In r²SCAN the spin moments within atomic spheres are Mn 4.21, V −1.59, S1 0.09, S2 0.07 μB. The magnetic atoms are taken to be those of Mn and V. Without spin–orbit coupling, and on a rough k-mesh, the gap is about 0.4 eV.", "The easiest direction comes out as [−0.06 0 1]. Spins along b cost 0.0029 meV per magnetic atom more, and along [0.87 0 1], the hardest, 0.0847. The barrier between the first two is K = 0.0115 MJ/m³, to within about 0.0008 from the k-points and their smearing. K is less than semilocal functionals usually miss by in an insulator, so which direction is easier isn't settled.", "In meV per magnetic atom, the energy along b less that along [−0.06 0 1] is made of +0.0244 from spin–orbit coupling in second variation and −0.0215 from the dipolar fields between the atoms (without a sample's shape). Half the change in each element's spin–orbit energy is Mn +0.0028, V +0.0164, S +0.0049. That splits what two elements cause together equally between them, and would add up to the first part if second order were exact.", "Orbital moments are means over a site's atoms, projected on orthogonalised (Löwdin) atomic orbitals, in second variation, and positive where parallel to the atom's spin.", "The anisotropy field 2|K|/M would be 0.302 T and the hardness 1.25, but no field, magnetic hardness or energy product is given as a value, since K's sign isn't settled.", "The dipolar part is summed over the spin density of the run without spin–orbit coupling. It leaves out each atom's field on itself, taking an atom to be all the points that lie nearest to it. With touching spheres as the atoms, it would be −0.0213 meV per magnetic atom, in place of −0.0215.", "In its projected form, r²SCAN sees the spin density only along the direction that is being tested, so a tilt of the spins away from that direction has no exchange field. Symmetry lets the spins cant when they lie along some of these directions. The projected form leaves out the energy of that canting, which can exceed the whole anisotropy, and reverse its sign. Second variation in the multicollinear form, which includes canting but can also give an ion a false anisotropy, above all one of spin ½, would make the whole energy along b less that along [−0.06 0 1] +0.0016 meV per magnetic atom, in place of +0.0029.", "The finest k-mesh has 1,080 points, with a smearing of 0.05 eV. The directions are compared by their free energies at that smearing. The PAW data and the cutoff, of 528 eV, are the defaults of the DFT code.", "The remaining notes are on the crystal's structure and ground state.", "Calculated moments can open a gap as narrow as this crystal's in one that is really a metal, as r²SCAN's do in TaSe₂, though a real gap may also be wider."]}, "run_times": {"this_property": ["r²SCAN single point (7 atoms, 135 k-points, spin-polarised): 24 s on 4 vCPUs (Intel Xeon).", "NumPy and SciPy, dipolar sum over the spin density: 7 s on 4 vCPUs (Intel Xeon).", "r²SCAN single point with force-theorem magnetic anisotropy, continued from the converged state, 2 runs (7 atoms, 135 k-points, 1,080-point k-mesh for the non-self-consistent bands, spin-polarised): 3.2 to 3.7 min each on 4 vCPUs (Intel Xeon).", "Together these used 29 vCPU-minutes."]}}